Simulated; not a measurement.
{"formula": "Rb2PtI6", "space_group": "Fm-3m", "property": "relaxed structure and formation energy", "method": {"name": "r²SCAN+rVV10", "program": "our DFT code", "known_error": "On compounds with a large volume per atom in our tests, it missed measured formation enthalpies by 0.06 eV per atom and volumes by 1.7% on average. Its competing phases and elements may have used one too. Put on one zero, their energies agreed within 0.13 meV per atom in nine of ten, but about one magnetic run in fifty ended in another state."}, "notes": ["A learned potential took the relaxation's first steps, and DFT finished it. No distortion of lower symmetry was looked for, except any that an order of spins or orbitals brings, so the crystal may be unstable against one.", "The values with spin–orbit coupling rest on a further run, with no atom moved. All the others leave it out. In our tests on six compounds, our DFT code and VASP differed by 0.01 eV per atom on average in the coupling's effect on the formation energy.", "The hull is built from a list of measured and predicted phases of these elements, in the same method. Most of those were relaxed by a learned potential and then loosely by DFT, which in a few left the potential's cell as it was.", "In our tests the cohesive energies of 22 transition metals missed by 0.4 eV per atom on average, and a compound carries its elements' errors in proportion.", "The formation energy is relative to bcc Rb, fcc Pt and solid I₂."], "caution": "Some of these results are doubtful; see the notes after them.", "structure": {"cell": {"a": 11.178}, "sites": [["Rb", "8c", 0.25, 0.25, 0.25], ["Pt", "4a", 0, 0, 0], ["I", "24e", 0.2403, 0, 0]], "relaxed_in": "r²SCAN+rVV10", "before_relaxation": {"source": "a measured one from the Crystallography Open Database", "space_group": "Fm-3m", "cell": {"a": 11.217}, "sites": [["Rb", "8c", 0.25, 0.25, 0.25], ["Pt", "4a", 0, 0, 0], ["I", "24e", 0.2392, 0, 0]]}}, "values": {"formation_energy_eV_per_atom": -0.908, "energy_above_hull_meV_per_atom": 0, "cohesive_energy_eV_per_atom": 2.74, "band_gap_eV": 0.45, "gap_is_direct": false, "least_direct_gap_eV": 0.48, "density_g_per_cm3": 5.36, "volume_Å3_per_atom": 38.8, "magnetic_order": "none", "formation_energy_with_spin_orbit_eV_per_atom": -0.893, "band_gap_with_spin_orbit_eV": 0.37, "least_direct_gap_with_spin_orbit_eV": 0.55, "dimensions_of_bonding": 3, "is_polar": false, "nearest_neighbours_Å": {"Pt–I": 2.69, "Rb–I": 3.95}, "neighbours": {"Rb": "12 I at 3.95 Å [RbI₁₂ cuboctahedron]", "Pt": "6 I at 2.69 Å [PtI₆ octahedron]", "I": "1 Pt at 2.69 Å and 4 Rb at 3.95 Å"}, "lowest_mixture_of_other_formulas": [{"formula": "PtI4", "space_group": "Pbca", "share_of_atoms": 0.556, "formation_energy_eV_per_atom": -0.167, "structure_is_from": "the Materials Project"}, {"formula": "RbI", "space_group": "Fm-3m", "share_of_atoms": 0.444, "formation_energy_eV_per_atom": -1.71, "structure_is_from": "the Materials Project"}], "energy_above_that_mixture_meV_per_atom": -55}, "measured": ["Measured at an unlisted temperature: a = 11.217 Å (Zeitschrift für Naturforschung B 38, 905, 1983; COD 7222602). The relaxed volume is 1.0% smaller. In the measured cell, the relaxed fractional coordinates put every atom within 0.02 Å of its measured place.", "Measured: band gap 1.33 eV (powder).", "Measured: optical gap 1.33 eV (powder).", "Measured: volume 39.20 Å³/atom (diffraction)."], "notes_on_the_results": {"notes": ["With a gap as narrow as this crystal's, r²SCAN+rVV10 can put the wrong valley lowest, as it does in Ge.", "An estimate puts this formula's other structure higher. It rests on a stored DFT result in our DFT code's r²SCAN, shifted by a fit to the scale of our DFT code's r²SCAN+rVV10. Only the shift depends on a structure that a learned potential relaxed. The nearest is in space group P4/mnc, and is estimated to lie about 5 meV per atom higher.", "The relaxed crystal is itself among the listed phases, one from the Materials Project, and the Materials Project or the COD lists a sample in its space group.", "No moments survive from a start with parallel spins.", "The band gap is indirect, from Γ to X. The least direct gap lies at X.", "Spin–orbit coupling changes the gap little, and narrows the direct gaps little on average, so the bands are taken not to be inverted by it.", "In r²SCAN+rVV10, a gap as narrow as this crystal's is often half the real one, or less."]}, "run_times": {"relaxation_and_ground_state": ["Our DFT code, r²SCAN+rVV10 single point, 3 runs (9 atoms): from 9 s (3×3×3 k-mesh, spin-polarised) to 11 s (4×4×4 k-mesh) on 4 vCPUs (AMD EPYC), summing to 29 s.", "Our DFT code, r²SCAN+rVV10 relaxation (9 atoms, 4×4×4 k-mesh, 5 steps): 16 s on 4 vCPUs (AMD EPYC).", "Our DFT code, r²SCAN+rVV10 relaxation (9 atoms, 5×5×5 k-mesh, 2 steps): 8 s on 16 vCPUs (AMD EPYC).", "Our DFT code, r²SCAN+rVV10 single point with band energies, 3 runs (9 atoms, 4×4×4 k-mesh): from 9 s (bands at 12 k-points) to 17 s (bands at 33 k-points) on 4 vCPUs (AMD EPYC), summing to 36 s.", "Our DFT code, r²SCAN+rVV10+SOC single point with band energies, 2 runs (9 atoms, 4×4×4 k-mesh): 10 s (bands at 8 k-points) and 10 s (with a search for the band edges over many further k-points) on 16 vCPUs (AMD EPYC).", "Together these used 13 vCPU-minutes."]}}